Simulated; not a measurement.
{"material": "HfO2 with B on 6.25% of the cation sites and compensating vacancies on 1.56% of the O sites, stress-free", "series": ["HfO2 with 2 X on cation sites and 1 anion vacancy, in a cell of 32 formula units, stress-free: the element X changes", "Fluorite oxides with 2 B on cation sites and 1 anion vacancy, in a cell of 32 formula units, stress-free: the host changes", "HfO2 with 2n B on cation sites and n anion vacancies, in a cell of 32 formula units, stress-free: the number n changes"], "method": "Plane-wave PAW DFT in our DFT code, with static nuclei, in a neutral periodic cell of 32 formula units, Hf30B2O63. Structures were searched with the learned potential PET-MAD, which also proposed the steps, and relaxed on r²SCAN+rVV10's forces at the k-point (¼, ¼, ¼). Values in r²SCAN, PBEsol and LDA are each relaxed again in that functional, on its own lattice, and HSE06's are single points on the r²SCAN+rVV10 structures. Energies, gaps and charges are taken on four k-points that include Γ, after a search for lower electronic states, which also tries spin in the main method, and in the others if the gap is narrow. A gap is between the last filled and the first empty level there, a defect's included. The smooth cutoff is centred at 570 eV, or 510 eV in HSE06. The cell's edges are free and its angles held. The polar phase's long axis is a, its polar and spacer layers alternate along b, and its polar axis is c. Space groups are those of the pure oxides. The starting state was tested for a plateau by relaxing its atoms further, towards 0.001 eV/Å, and then its cell if they moved, and any fall of over 0.5 meV per formula unit was kept. The reversed states and any minimum on a route weren't tested so. The cations are in one fixed quasi-random arrangement. Coordinations are Hoppe's effective ones, with their weighted bond lengths. The dopants' and vacancies' sites aren't searched again in the reversed state, so it can differ in energy. Uniform reversal is a climbing elastic band on which the rows of anions along c are held in step, as is the ions' net shift along a and b. The atoms are otherwise free. A barrier is its top over the starting state. That top wasn't tested for a second unstable direction, so a lower way may lie beside it. The polarisation is half the charge that a reversal moves along c, by Berry phases. Those phases, and the images' and the reversed state's energies, are at (¼, ¼, ¼). The steepest slope is the field along c at which the band's own path would run downhill throughout. Nothing is relaxed in a field, so it only estimates the intrinsic coercive field. Real films switch by nuclei and moving walls, at lower fields. The free path holds no atoms, and its barrier depends on the cell's size. It was searched with PET-MAD, on which its way between the saddles rests. The other methods have only the saddle that is highest in the main one.", "known_errors": ["The checks against measurements give mean differences, for r²SCAN+rVV10 unless another method is named. Our marks were set beforehand. A value's is in brackets, and changes between compositions or stresses have to be within 50% of their size, with 80% going the right way.", "The polarisation by the tetragonal route, against spontaneous ones inferred from Y-doped HfO2 films: 12% off on 3 values (mark 20%). This met our marks.", "That polarisation, against √3 times the remanent one of (111) HfO2 films with Ce, Y or Zr: 2.1 times as large on 5 values (mark 20%); the changes are 46% off; 2 of 2 go the right way. This missed our marks. A remanent value counts only the part of a film that is polar and switches.", "The steepest slope of a uniform reversal's energy against its polarisation, on the route where it's least, against the coercive fields along c of (111) HfO2 films with Ce, Y or Zr: 7.7 times as large on 5 values (mark 50%). This missed our marks. Films switch by nuclei and moving walls.", "Barriers have no measured values. Other dopants weren't checked, nor the effects of vacancies or strain.", "VASP's r²SCAN+rVV10 differs by 4% on 22 barriers (of 74 meV per formula unit on average).", "In undoped crystals, on 24 barriers (of 106 meV per formula unit on average), the differences from the RPA are 5% for r²SCAN+rVV10, 7% for r²SCAN, 5% for PBEsol, 9% for LDA and 12% for HSE06.", "The free path is searched twice, the second time harder, and the lower sound one is kept. ", "Our DFT code warns that the Berry phases' mesh is coarse, but 2×2×4 k-points changed 15 polarisations by 0.3% at most.", "Another quasi-random arrangement of the dopants changed 48 uniform barriers by 11% on average, and 37 meV per formula unit at most."], "doubts": ["Some of these results are doubtful; see the notes after them."], "starting_state": {"r²SCAN+rVV10": {"a_b_c_A": [5.219, 5.047, 5.024], "volume_per_cation_site_A3": 33.09, "by_element": {"B": {"coordination": 3.0, "bond_A": 1.389, "bader_charge_e": 2.42}, "Hf": {"coordination": 6.6, "bond_A": 2.125, "bader_charge_e": 2.73}, "O": {"coordination": 3.1, "bond_A": 2.052, "bader_charge_e": -1.38}}, "mean_anion_shifts_from_fluorite_A": {"tetragonal_along_a": 0.344, "polar_along_c": 0.245, "antipolar_along_c": 0.271}}, "gap_eV": {"r²SCAN+rVV10": 4.39, "HSE06": 5.59}}, "uniform_reversal": {"by the tetragonal structure": {"motion": "The threefold oxygens go back through their fluorite sites, and the same layers end polar.", "barrier_meV_per_formula_unit": {"r²SCAN+rVV10": 82.4, "r²SCAN": 78.1, "PBEsol": 78.0, "LDA": 82.3, "HSE06": 76.3}, "polarisation_uC_per_cm2": {"r²SCAN+rVV10": 48.3, "r²SCAN": 46.6, "PBEsol": 48.5, "LDA": 50.7}, "reversed_state's_energy_meV_per_formula_unit": {"r²SCAN+rVV10": 16.7, "r²SCAN": 16.6, "PBEsol": 15.4, "LDA": 16.2}, "no_field": "In r²SCAN+rVV10, r²SCAN, PBEsol and LDA the band takes another way, or is too irregular for one.", "r²SCAN+rVV10": {"tetragonal_minimum": "a distorted one, in which only 34% of the Hf and Zr that could have eight bonds keep them", "anions'_mean_travel_against_the_cations_A": 0.515, "effective_charge_of_an_anion_over_that_travel_e": -1.97, "images": {"charge_switched_uC_per_cm2": [0.0, 6.5, 12.9, 19.5, 26.2, 29.9, 34.8, 39.7, 40.5, 51.9, 64.8, 71.6, 81.8, 90.3, 93.6, 96.5], "energy_meV_per_formula_unit": [0.0, 10.3, 32.1, 49.0, 55.2, 37.4, 23.6, 71.6, 50.0, 66.9, 82.6, 76.5, 55.2, 50.1, 72.8, 16.7], "largest_force_left_eV_per_A": 0.07}}, "top": {"r²SCAN+rVV10": {"a_b_c_A": [5.24, 5.055, 5.039], "volume_per_cation_site_A3": 33.37, "by_element": {"B": {"coordination": 3.0, "bond_A": 1.392, "bader_charge_e": 2.42}, "Hf": {"coordination": 6.2, "bond_A": 2.111, "bader_charge_e": 2.73}, "O": {"coordination": 2.9, "bond_A": 2.041, "bader_charge_e": -1.38}}, "mean_anion_shifts_from_fluorite_A": {"tetragonal_along_a": 0.333, "polar_along_c": -0.1, "antipolar_along_c": -0.133}}, "gap_eV": {"r²SCAN+rVV10": 4.6, "HSE06": 5.78}}}, "with the layers changing roles": {"motion": "The spacer layers turn polar as the polar ones turn into spacers. Halfway is the Pbcn structure, or the tetragonal one where the antipolar shift vanishes.", "barrier_meV_per_formula_unit": {"r²SCAN+rVV10": 94.0, "PBEsol": 80.8}, "HSE06_along_the_band": {"about": "The r²SCAN+rVV10 top is image 8, where the start is 0. HSE06 was run on each inner image whose r²SCAN+rVV10 energy over the start is positive and exceeds 80% of HSE06's at that top, and its highest counts as its top. Its own path wasn't relaxed.", "energy_by_image_meV_per_formula_unit": {"3": 35.3, "4": 42.4, "5": 44.5, "6": 46.0, "7": 46.5, "8": 48.5, "9": 48.3, "10": 63.4, "11": 64.8, "the band's end": 68.7}}, "another_way": "In r²SCAN+rVV10 this band keeps an antipolar shift halfway, as the Pbcn structure does. A second band to the same state, begun by the tetragonal structure, has a barrier of 86.3 meV per formula unit. So this route's other values aren't for the lowest way to that state.", "polarisation_uC_per_cm2": {"r²SCAN+rVV10": 40.8, "PBEsol": 41.3, "LDA": 44.4}, "steepest_slope_as_a_field_there_and_back_MV_per_cm": {"r²SCAN+rVV10": [15.4, 3.4], "PBEsol": [11.0, 3.0]}, "reversed_state's_energy_meV_per_formula_unit": {"r²SCAN+rVV10": 79.9, "PBEsol": 75.0, "LDA": 88.1}, "no_field": "In LDA the band takes another way, or is too irregular for one.", "antipolar_shift_near_halfway_A": {"r²SCAN+rVV10": 0.34, "PBEsol": 0.2, "LDA": 0.15}, "r²SCAN+rVV10": {"anions'_mean_travel_against_the_cations_A": 0.442, "effective_charge_of_an_anion_over_that_travel_e": -1.93, "images": {"charge_switched_uC_per_cm2": [0.0, 7.2, 15.2, 23.7, 31.7, 36.7, 41.1, 44.1, 48.0, 47.8, 61.2, 71.9, 81.5], "energy_meV_per_formula_unit": [0.0, 12.0, 37.2, 59.9, 76.6, 83.7, 90.0, 92.3, 94.1, 94.0, 91.0, 84.2, 79.9], "largest_force_left_eV_per_A": 0.07}}, "top": {"r²SCAN+rVV10": {"a_b_c_A": [5.537, 4.996, 5.122], "volume_per_cation_site_A3": 35.43, "by_element": {"B": {"coordination": 3.0, "bond_A": 1.385, "bader_charge_e": 2.43}, "Hf": {"coordination": 5.7, "bond_A": 2.078, "bader_charge_e": 2.73}, "O": {"coordination": 2.7, "bond_A": 2.008, "bader_charge_e": -1.38}}, "mean_anion_shifts_from_fluorite_A": {"tetragonal_along_a": 0.51, "polar_along_c": -0.012, "antipolar_along_c": 0.341}}, "gap_eV": {"r²SCAN+rVV10": 4.62, "HSE06": 5.84}}}, "across the cation planes": {"motion": "The threefold oxygens go on through a plane of cations, by the Pbcm structure. That moves charge the opposite way to the other two routes.", "barrier_meV_per_formula_unit": {"r²SCAN+rVV10": 216.9, "r²SCAN": 228.3, "PBEsol": 216.8, "LDA": 217.2, "HSE06": 247.6}, "polarisation_uC_per_cm2": {"r²SCAN+rVV10": 72.7, "r²SCAN": 73.6, "PBEsol": 72.6, "LDA": 72.7}, "steepest_slope_as_a_field_there_and_back_MV_per_cm": {"r²SCAN+rVV10": [37.8, 24.5], "r²SCAN": [37.8, 25.1], "PBEsol": [39.0, 24.9], "LDA": [41.3, 25.2]}, "reversed_state's_energy_meV_per_formula_unit": {"r²SCAN+rVV10": 19.2, "r²SCAN": 20.7, "PBEsol": 18.5, "LDA": 17.9}, "r²SCAN+rVV10": {"anions'_mean_travel_against_the_cations_A": 0.753, "effective_charge_of_an_anion_over_that_travel_e": -2.02, "images": {"charge_switched_uC_per_cm2": [0.0, 7.1, 18.0, 31.4, 52.4, 72.2, 90.5, 106.5, 122.9, 136.3, 145.4], "energy_meV_per_formula_unit": [0.0, 11.3, 89.6, 114.9, 170.2, 217.0, 204.3, 152.3, 84.8, 35.0, 19.2], "largest_force_left_eV_per_A": 0.06}}, "top": {"r²SCAN+rVV10": {"a_b_c_A": [5.265, 4.976, 4.952], "volume_per_cation_site_A3": 32.43, "by_element": {"B": {"bond_A": 1.329, "bader_charge_e": 2.39}, "Hf": {"coordination": 6.1, "bond_A": 2.111, "bader_charge_e": 2.71}, "O": {"coordination": 2.9, "bond_A": 2.042, "bader_charge_e": -1.37}}, "mean_anion_shifts_from_fluorite_A": {"tetragonal_along_a": 0.375, "polar_along_c": 0.618, "antipolar_along_c": 0.599}}, "gap_eV": {"r²SCAN+rVV10": 3.71, "HSE06": 4.88}}}}, "easiest_uniform_route": {"r²SCAN+rVV10": "by the tetragonal structure", "PBEsol": "by the tetragonal structure", "note": "r²SCAN+rVV10 counts the second band with the layers changing roles. The other methods have only the first bands."}, "lowest_free_path_found": {"search": "PET-MAD relaxed 14 paths, towards 3 reversed states. The one that was kept, by its r²SCAN+rVV10 top, began as the route across the cation planes, taken by single rows of oxygen. It has 7 high summits in PET-MAD, of which r²SCAN+rVV10 refined 1. No path began from the second, lower band with the layers changing roles, which might have led to a lower one.", "barrier_meV_per_formula_unit": {"r²SCAN+rVV10": 65.3, "r²SCAN": 64.8, "PBEsol": 63.9, "LDA": 67.7, "HSE06": 68.8}, "r²SCAN+rVV10": {"barrier_eV_per_cell": 2.09, "barrier_over_the_lowest_uniform_one": 0.79, "rows_of_oxygen_at_the_top": {"under a fifth of the way": 7, "on their way": 1, "over four fifths of the way": 0}}, "top": {"r²SCAN+rVV10": {"a_b_c_A": [5.229, 5.031, 5.042], "volume_per_cation_site_A3": 33.16, "by_element": {"B": {"bond_A": 1.338, "bader_charge_e": 2.39}, "Hf": {"coordination": 6.6, "bond_A": 2.123, "bader_charge_e": 2.73}, "O": {"coordination": 3.1, "bond_A": 2.058, "bader_charge_e": -1.37}}, "mean_anion_shifts_from_fluorite_A": {"tetragonal_along_a": 0.351, "polar_along_c": 0.315, "antipolar_along_c": 0.316}}, "gap_eV": {"r²SCAN+rVV10": 4.25, "HSE06": 5.43}}}, "changes": {"from": "HfO2, stress-free", "the barrier to uniform reversal by the tetragonal structure, in meV per formula unit": {"r²SCAN+rVV10": -3.2, "r²SCAN": -6.5, "PBEsol": -1.8, "LDA": 3.4, "methods_agree_on_the_sign": "no"}, "the barrier to uniform reversal with the layers changing roles, in meV per formula unit": {"r²SCAN+rVV10": 1.2}, "the barrier to uniform reversal across the cation planes, in meV per formula unit": {"r²SCAN+rVV10": 49.2, "r²SCAN": 46.3, "PBEsol": 46.3, "LDA": 51.0, "HSE06": 47.5, "methods_agree_on_the_sign": "yes"}, "the barrier on the lowest free path found, in meV per formula unit": {"r²SCAN": -0.6, "LDA": 8.0, "methods_agree_on_the_sign": "no"}, "the polarisation that reverses by the tetragonal structure, in μC/cm²": {"r²SCAN+rVV10": -5.6, "r²SCAN": -5.6, "PBEsol": -5.9, "LDA": -6.2, "methods_agree_on_the_sign": "yes"}, "the polarisation that reverses across the cation planes, in μC/cm²": {"r²SCAN+rVV10": 4.5, "r²SCAN": 4.3, "PBEsol": 4.9, "LDA": 5.3, "methods_agree_on_the_sign": "yes"}}, "r²SCAN+rVV10_structure_at_the_top_by_the_tetragonal_structure": {"cell_A": [[10.481, 0.0, 0.0], [0.0, 10.11, 0.0], [0.0, 0.0, 10.077]], "fractional_positions": {"B": "0.0430 0.9710 0.9682; 0.2993 0.3960 0.2932", "Hf": "0.9804 0.0183 0.5271; 0.0101 0.2570 0.2568; 0.0047 0.2496 0.7910; 0.9867 0.5217 0.0369; 0.9775 0.5213 0.5174; 0.0011 0.7851 0.2426; 0.0114 0.7456 0.7809; 0.2597 0.0146 0.2627; 0.2560 0.0019 0.7726; 0.2489 0.2545 0.0258; 0.2303 0.2470 0.5306; 0.2381 0.4977 0.7601; 0.2496 0.7353 0.0198; 0.2113 0.7641 0.5167; 0.4912 0.0056 0.0176; 0.4824 0.9993 0.5240; 0.5119 0.2413 0.2763; 0.4998 0.2453 0.7805; 0.5004 0.5110 0.0223; 0.4990 0.4970 0.5303; 0.5066 0.7581 0.2593; 0.4958 0.7368 0.7596; 0.7613 0.0110 0.2784; 0.7662 0.0231 0.7874; 0.7393 0.2496 0.0373; 0.7357 0.2472 0.5381; 0.7472 0.5038 0.2739; 0.7628 0.5123 0.7796; 0.7425 0.7569 0.0319; 0.7364 0.7613 0.5296", "O": "0.1607 0.1469 0.1644; 0.0970 0.1409 0.4069; 0.1402 0.1219 0.6566; 0.1030 0.0866 0.9140; 0.0860 0.3647 0.0988; 0.1902 0.3713 0.3584; 0.0926 0.3754 0.6203; 0.1766 0.3341 0.8558; 0.1255 0.6540 0.1396; 0.0788 0.6563 0.4056; 0.1372 0.6271 0.6486; 0.1129 0.6054 0.8959; 0.0848 0.9088 0.0852; 0.1549 0.8835 0.3602; 0.0835 0.8693 0.6244; 0.1864 0.8382 0.8576; 0.4022 0.1385 0.1424; 0.3554 0.1392 0.3951; 0.3918 0.1362 0.6473; 0.3547 0.1251 0.8978; 0.3303 0.3862 0.1615; 0.4110 0.4037 0.3717; 0.3469 0.3874 0.6322; 0.4126 0.3698 0.9120; 0.3990 0.6428 0.1357; 0.3849 0.6404 0.6140; 0.3595 0.6196 0.8813; 0.3414 0.8925 0.1223; 0.4020 0.8747 0.3806; 0.3303 0.8964 0.6202; 0.4293 0.8890 0.8667; 0.6391 0.1206 0.1557; 0.6021 0.1182 0.4052; 0.6420 0.1151 0.6581; 0.6085 0.1290 0.9053; 0.5915 0.3720 0.1406; 0.6593 0.3647 0.3896; 0.5880 0.3588 0.6386; 0.6672 0.3779 0.8874; 0.6444 0.6234 0.1456; 0.5691 0.6206 0.3889; 0.6399 0.6155 0.6445; 0.6070 0.6303 0.8948; 0.5938 0.8706 0.1213; 0.6593 0.8633 0.3730; 0.5796 0.8580 0.6223; 0.6876 0.8741 0.8800; 0.8769 0.1530 0.1687; 0.8469 0.1329 0.4178; 0.8949 0.1487 0.6583; 0.8567 0.1656 0.9018; 0.8375 0.4047 0.1195; 0.9258 0.4015 0.3650; 0.8325 0.4026 0.6233; 0.9299 0.4185 0.8637; 0.8859 0.6406 0.1664; 0.8213 0.6204 0.4172; 0.8906 0.6510 0.6537; 0.8648 0.6539 0.9058; 0.8432 0.8840 0.1445; 0.9083 0.8930 0.3863; 0.8329 0.9067 0.6329; 0.9507 0.9154 0.8847"}}, "notes_on_the_results": {"doubts": ["In r²SCAN, the reversed state of the route with the layers changing roles relaxed to a structure nearer to the Pbcn phase. It ended 0.24 Å rms from the pure Pbcn phase, with 2 atoms over 0.7 Å from its sites, and 6% of the way to the monoclinic phase.", "On the route with the layers changing roles none of HSE06's inner points lies above the end, so it's given no barrier.", "In LDA the band with the layers changing roles settled on another way than in r²SCAN+rVV10, so its top (94.8 meV per formula unit) isn't counted as this route's barrier.", "In r²SCAN+rVV10 the band with the layers changing roles turns sharply at its highest image, which thus wasn't climbing when the band ended. So that barrier is only that image's height, and may be no saddle's."]}, "run_times": ["tighter r²SCAN+rVV10 relaxations of the phases in our DFT code, 15 runs (95 atoms): 59 to 520 s each on 8 vCPUs (AMD EPYC, Intel Xeon).", "one route's r²SCAN+rVV10 relaxations and elastic bands in our DFT code, with starts and steps from PET-MAD, 5 runs (95 atoms): 1,465 to 4,144 s each on 8 vCPUs (AMD EPYC, Intel Xeon).", "a search for paths with PET-MAD, and its r²SCAN+rVV10 saddles in our DFT code, 2 runs (95 atoms): 1,544 to 2,549 s each on 16 vCPUs (AMD EPYC).", "r²SCAN+rVV10 single points in our DFT code, with a search for lower electronic states and Bader charges (95 atoms): 994 s on 16 vCPUs (AMD EPYC).", "the phases, bands and saddle relaxed again in r²SCAN, in our DFT code, with steps from PET-MAD (95 atoms): 2,666 s on 8 vCPUs (AMD EPYC).", "tighter r²SCAN relaxations of the phases in our DFT code (95 atoms): 406 s on 8 vCPUs (Intel Xeon).", "r²SCAN single points in our DFT code, with a search for lower electronic states (95 atoms): 387 s on 16 vCPUs (AMD EPYC).", "the phases, bands and saddle relaxed again in PBEsol, in our DFT code, with steps from PET-MAD (95 atoms): 3,615 s on 8 vCPUs (AMD EPYC).", "tighter PBEsol relaxations of the phases in our DFT code (95 atoms): 548 s on 8 vCPUs (Intel Xeon).", "PBEsol single points in our DFT code, with a search for lower electronic states (95 atoms): 85 s on 16 vCPUs (AMD EPYC).", "the phases, bands and saddle relaxed again in LDA, in our DFT code, with steps from PET-MAD (95 atoms): 4,667 s on 8 vCPUs (AMD EPYC).", "tighter LDA relaxations of the phases in our DFT code (95 atoms): 112 s on 8 vCPUs (AMD EPYC).", "LDA single points in our DFT code, with a search for lower electronic states (95 atoms): 159 s on 16 vCPUs (AMD EPYC).", "HSE06 single points in our DFT code, with a search for lower electronic states (95 atoms): 86 s on one H200.", "r²SCAN+rVV10 single points in our DFT code, with a search for lower electronic states and Berry phases (95 atoms): 985 s on 16 vCPUs (AMD EPYC).", "r²SCAN single points in our DFT code, with a search for lower electronic states and Berry phases (95 atoms): 881 s on 16 vCPUs (AMD EPYC).", "PBEsol single points in our DFT code, with a search for lower electronic states and Berry phases (95 atoms): 380 s on 16 vCPUs (AMD EPYC).", "LDA single points in our DFT code, with a search for lower electronic states and Berry phases (95 atoms): 504 s on 16 vCPUs (AMD EPYC).", "r²SCAN+rVV10 single points in our DFT code, with a search for lower electronic states, 3 runs (95 atoms): 200 to 276 s each on 16 vCPUs (AMD EPYC, Intel Xeon).", "HSE06 single points in our DFT code, with a search for lower electronic states, 2 runs (95 atoms): 14 to 81 s each on one H100."]}